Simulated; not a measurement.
{"molecule": "Mo(NtBu)2(NH2)", "what": "The cross section and rate for the ionisation of amidobis(tert-butylimido)molybdenum by electrons, with its polarisability, in the gas", "formula": "C8H20MoN3", "ligands": {"NtBu": "tert-butylimido", "NH2": "amido"}, "about": "Each species is calculated as one molecule in vacuum, in its lowest form found. Molecules are chosen to fill series, and some have never been made.", "series": ["The ions of Mo(NtBu)2X, in the gas", "The ions of Mo(NtBu)ₙ(NH2), in the gas", "The ions of Mo(NtBu)2(NH2)ₙ, in the gas"], "method": {"structure": "The lowest form found of the neutral, a doublet, from starts that the learned potential OrbMol-v2 proposed. It was relaxed in ωB97X-D3(BJ), in PySCF.", "cross_section": "The binary-encounter-Bethe (BEB) model of Kim and Rudd (Phys. Rev. A 50, 3954), a formula with no fitted constant, on the binding and kinetic energies of Hartree–Fock orbitals from PySCF 2.15.1. Those are in def2-TZVP. The level with the largest share (45%) of the orbital that ωB97X-D3(BJ)'s ion lacks is moved to ωB97M-V's vertical ionisation energy, as is any that lies above that, and the others keep Hartree–Fock's energies, which are often too deep. The rates depend strongly on those levels, so they're rougher than the peak. It's the total over all the ions that a collision gives, but leaves out excitation followed by autoionisation. Orbitals of like energies are listed together. Atoms beyond Ne have that basis uncontracted, and SBKJC core potentials, after Huo and Kim (Chem. Phys. Lett. 319, 576). Ionisation from those cores is left out.", "on_G₀W₀'s_levels": "The same sum, on ωB97X-D3(BJ)'s orbitals in that basis, with their binding energies from PySCF's G₀W₀ (density-fitted, by analytic continuation), and with no level moved. Each estimates a band of the photoelectron spectrum, without spin–orbit coupling, though beyond about 20 eV a real band often breaks up into satellites. Levels that DFT puts deeper than 40 eV only keep DFT's energies, and are marked so. A level's make-up is Löwdin's, in the free atoms' orbitals. Each spin has levels of its own, which only roughly stand for the ion's multiplets.", "dipole_and_polarisability": "ωB97M-V without its VV10 term, in PySCF, with all electrons in x2c-TZVPPall and diffuse functions. The polarisability is the electronic part alone, from the dipole in small static fields."}, "checks_against_measurements": ["On 1 measured peak cross section of a transition metal's compound, BEB on Hartree–Fock's levels is off by 0.30 Å² (2.0%), but that is too few to judge. BEB on G₀W₀'s levels is off by 9.7%.", "The rates, and the cross sections away from the peak, aren't checked.", "On 23 measured first photoelectron bands of transition metals' compounds (mostly closed shells), G₀W₀ is off by a mean of 0.25 eV (2.6%) and at most 0.7 eV, which passes the limit of 5% that was set beforehand. Their deeper levels aren't checked.", "On 16 measured polarisabilities (of hydrides, halides, three metallocenes and OsO4), ωB97M-V is off by a mean of 0.31 Å³ (3.6%), which passes the limit of 6% that was set beforehand, as do its trends. It had no case like this one, so this counts as unchecked."], "vertical_ionisation_energy_eV": {"ωB97M-V": 7.14, "PBE0-D3(BJ)": 7.03, "r²SCAN-D4": 6.94, "B2GP-PLYP-D3(BJ)": 6.76}, "Hartree–Fock_orbitals_[binding_eV,kinetic_eV,electrons]": [[8.0, 37.4, 1, "moved to the ionisation energy"], [9.2, 42.8, 1], [9.6, 40.9, 1], [10.0, 43.0, 1], [10.6, 44.0, 2], [10.9, 43.3, 1], [11.1, 44.5, 1], [11.5, 42.7, 2], [11.7, 40.2, 1], [12.9, 34.4, 4], [13.2, 34.0, 2], [13.5, 34.1, 2], [13.7, 39.9, 2], [13.9, 28.8, 4], [14.0, 36.7, 2], [14.6, 35.0, 1], [14.7, 28.2, 3], [14.9, 27.5, 4], [15.1, 33.6, 1], [15.2, 39.1, 1], [16.3, 27.4, 4], [16.6, 28.0, 4], [16.7, 33.3, 2], [17.2, 32.9, 4], [19.8, 42.6, 3], [20.2, 41.4, 1], [25.3, 34.8, 8], [25.9, 47.7, 2], [27.2, 47.2, 2], [29.7, 50.4, 2], [31.0, 40.5, 2], [31.9, 46.1, 2], [48.4, 51.6, 1], [50.4, 49.3, 2], [53.2, 49.5, 3], [81.4, 33.1, 1], [84.1, 32.7, 1], [305.5, 435.9, 16], [422.8, 601.9, 6]], "BEB_cross_section_Å²": {"8 eV": 0.113, "10 eV": 0.457, "12 eV": 1.32, "15 eV": 3.82, "20 eV": 10.6, "30 eV": 20.7, "50 eV": 29.4, "70 eV": 31.5, "100 eV": 30.9, "200 eV": 24.8, "500 eV": 14.6, "1000 eV": 8.9}, "its_peak": {"eV": 77, "Å²": 31.6}, "BEB_rate_coefficient_for_Maxwellian_electrons_m³_per_s": {"kT = 2 eV": {"value": 8.6e-16, "with_the_methods'_highest_and_lowest_ionisation_energies": [8.6e-16, 9.8e-16]}, "kT = 3 eV": {"value": 6.1e-15, "with_the_methods'_highest_and_lowest_ionisation_energies": [6.1e-15, 6.5e-15]}, "kT = 5 eV": {"value": 3.9e-14, "with_the_methods'_highest_and_lowest_ionisation_energies": [3.9e-14, 4e-14]}, "kT = 10 eV": {"value": 2.1e-13, "with_the_methods'_highest_and_lowest_ionisation_energies": [2.1e-13, 2.1e-13]}}, "on_G₀W₀'s_levels": {"G₀W₀_levels_[binding_eV,kinetic_eV,electrons,make-up]": [[7.3, 40.2, 1, "46% Mo 4d, 26% N 2p"], [8.7, 44.9, 3, "68% N 2p"], [9.0, 43.9, 3, "68% N 2p"], [9.9, 43.9, 1, "37% N 2p, 34% Mo 4d"], [10.1, 43.7, 1, "37% Mo 4d, 33% N 2p"], [10.3, 41.4, 2, "60% N 2p, 29% Mo 4d"], [11.8, 35.8, 2, "64% C 2p, 26% H 1s"], [12.1, 34.2, 6, "60% C 2p, 26% H 1s"], [12.4, 41.2, 2, "41% C 2p, 24% H 1s"], [12.7, 38.0, 2, "44% C 2p, 25% H 1s"], [13.0, 29.4, 4, "57% C 2p, 41% H 1s"], [13.6, 30.9, 2, "49% C 2p, 30% H 1s"], [13.7, 40.2, 2, "48% N 2p"], [13.8, 27.8, 6, "57% C 2p, 34% H 1s"], [15.0, 28.2, 8, "64% C 2p, 24% H 1s"], [15.3, 33.2, 4, "47% C 2p, 20% H 1s"], [16.2, 35.5, 2, "58% N 2p, 29% H 1s"], [17.5, 43.1, 4, "27% C 2p, 21% H 1s"], [22.2, 35.6, 8, "47% C 2s, 32% H 1s"], [22.5, 48.5, 4, "33% N 2s, 24% C 2s"], [25.7, 51.4, 2, "62% N 2s, 29% H 1s"], [26.4, 42.9, 4, "47% C 2s, 23% N 2s"], [45.4, 50.4, 2, "97% Mo 4p", "DFT's"], [46.3, 49.7, 4, "95% Mo 4p", "DFT's"], [73.0, 33.1, 2, "94% Mo 4s", "DFT's"], [279.5, 435.5, 16, "99% C 1s", "DFT's"], [391.6, 601.4, 6, "100% N 1s", "DFT's"]], "BEB_cross_section_Å²": {"8 eV": 0.0826, "10 eV": 0.815, "12 eV": 2.32, "15 eV": 6.33, "20 eV": 14.7, "30 eV": 26.3, "50 eV": 35.4, "70 eV": 37.2, "100 eV": 36.0, "200 eV": 28.4, "500 eV": 16.6, "1000 eV": 10.1}, "its_peak": {"eV": 72, "Å²": 37.2}, "BEB_rate_coefficient_for_Maxwellian_electrons_m³_per_s": {"kT = 2 eV": 1.4e-15, "kT = 3 eV": 9.4e-15, "kT = 5 eV": 5.5e-14, "kT = 10 eV": 2.7e-13}, "agreement": "Its first level, at 7.30 eV, is 2% above ωB97M-V's vertical ionisation energy. Its peak is 18% above that on Hartree–Fock's levels, and its rate at kT = 3 eV is 53% above theirs."}, "in_ωB97M-V": {"dipole_moment_D": 0.8, "mean_polarisability_Å³": 26.3}, "atoms_in_ωB97X-D3(BJ)_Å": "Mo 0.000 0.000 0.000; C -3.834 0.448 -1.355; C -2.483 -0.026 -1.911; C -1.994 0.930 -3.007; C -2.604 -1.455 -2.458; N -1.516 -0.024 -0.834; H -4.170 -0.218 -0.546; H -3.744 1.467 -0.948; H -4.602 0.454 -2.145; H -1.865 1.945 -2.601; H -1.024 0.592 -3.403; H -2.717 0.972 -3.838; H -1.631 -1.802 -2.838; H -2.927 -2.143 -1.662; H -3.339 -1.497 -3.278; C 3.610 -0.963 -1.678; C 2.241 -0.449 -2.145; C 1.594 -1.455 -3.107; C 2.386 0.921 -2.822; N 1.398 -0.285 -0.981; H 4.067 -0.249 -0.975; H 3.500 -1.930 -1.164; H 4.289 -1.097 -2.535; H 0.614 -1.084 -3.443; H 1.441 -2.421 -2.603; H 2.230 -1.617 -3.992; H 3.030 0.848 -3.713; H 1.400 1.301 -3.131; H 2.832 1.648 -2.125; N 0.185 1.252 1.503; H -0.578 1.784 1.899; H 1.065 1.639 1.817", "run_times": ["ωB97X-D3(BJ) relaxations of a neutral species, with its vibrations, and its single points in four functionals and with spin–orbit coupling, and its ions at that structure, its Hartree–Fock orbitals and its dipole in small fields, in PySCF (32 atoms): 3,711 s on 16 vCPUs (AMD EPYC).", "ωB97X-D3(BJ) single points of a neutral and its cation, with the neutral's Hartree–Fock orbitals and G0W0 levels, in PySCF (32 atoms): 625 s on 16 vCPUs (AMD EPYC)."]}